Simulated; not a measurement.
{"formula": "Sr2Ca6La", "space_group": "P-6m2", "property": "magnetic moments under pressure", "method": {"name": "r²SCAN, from cells of slightly less and more volume with the shape and atoms relaxed, at 0 K", "program": "dft", "known_error": "In our tests of r²SCAN on three strongly magnetic metals, the net moment's fall with pressure was within 12% of the measured one in two of them, but three times too small in YFe₂, and in 29 crystals whose d ln m/d ln V was 1 or more, another meta-GGA found no magnetic order in half, and typically differed by a factor of two in the rest."}, "notes": ["The remaining notes are on the crystal's structure and ground state.", "r²SCAN can give a metal moments that are too large, or that the real one lacks, and can choose the wrong order."], "caution": "Some of these results are doubtful; see the notes after them.", "structure": {"cell": {"a": 3.981, "c": 30.014}, "sites": [["Sr", "2g", 0, 0, 0.326], ["Ca", "2g", 0, 0, 0.1049], ["Ca", "2h", "1/3", "2/3", 0.2123], ["Ca", "2h", "1/3", "2/3", 0.4381], ["La", "1c", "1/3", "2/3", 0]], "relaxed_in": "r²SCAN", "starting_structure": "a calculated one from the Alexandria database"}, "values": {"log_moment_slope_with_log_volume": 0.09, "hydrostatic_bulk_modulus_GPa": 16.1}, "ground_state": {"method": "r²SCAN", "program": "dft", "energy_above_hull_meV_per_atom": 54, "magnetic_order": "antiferromagnetic"}, "notes_on_the_results": {"notes": ["Those differ slightly, which adds to the error of any difference between the runs, and can by itself fail a check.", "With 2% less and more volume (steps of 0.02 in ln V), and the shape and atoms relaxed, in the same magnetic order, the pressure changes by +0.33 and −0.31 GPa, which is a bulk modulus of 16.1 GPa. Each 1% of volume changes a by 0.33% and c by 0.35%.", "The integral of the spin density's size, which is 0.55 μB per atom, changes by −0.21% when squeezed and by +0.15% when stretched, so d ln m/d ln V is 0.09.", "Its elastic constants didn't settle whether the structure is mechanically stable, and these results are for it with its symmetry kept.", "The remaining notes are on the crystal's structure and ground state.", "In its magnetic order, a distortion shifts atoms by up to 0.08 Å, which is averaged out in the structure that is given."]}, "run_times": {"this_property": ["r²SCAN relaxation in a fixed cell, with its SCF unconverged, 3 runs (36 atoms, 147 k-points, spin-polarised): 21 to 26 min each on 16 vCPUs (Intel Xeon), summing to 68 min.", "r²SCAN relaxation in a fixed cell, 3 runs (36 atoms, 147 k-points, spin-polarised): from 3.2 h (1 step) to 4.7 h (3 steps) on 32 vCPUs (Intel Xeon), summing to 11 h.", "r²SCAN relaxation in a fixed cell, 2 runs (36 atoms, 147 k-points, spin-polarised, 3 steps): 24 to 38 min each on 16 vCPUs (Intel Xeon).", "Together these used 396 vCPU-hours."]}}